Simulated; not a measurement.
{"material": "amorphous B₀.₅Si₀.₅O₀.₇N₀.₇ on GaN", "family": "amorphous insulators on GaN and silicon carbide", "design": {"channel": "GaN", "host": "Si", "guest": "B", "share": 0.5, "nitrogen": 0.5}, "what": "one cell of amorphous B₀.₅Si₀.₅O₀.₇N₀.₇", "formula": "B28N40O38Si28", "method": "Quenched from the melt with the learned potential PET-MAD, which also gave the vibrations, and relaxed with its cell in r²SCAN (our DFT code). The gap with vibrations is from one snapshot, so its difference from the gap at rest is noisy. A gap is at Γ. It passes over one filled level for every 20 anions, and up to as many empty ones that are spread over fewer than ten atoms. The optical permittivity is from r²SCAN in VASP.", "check_against_measurements": {"summary": "Barriers for holes were compared with 18 photoemission values from three groups, mostly of simple oxides on GaN. A change of insulator within one group's values was 0.63 eV off, against 1.03 eV for predicting no change, but among the metal oxides alone it was hardly better than predicting no change. Barriers for electrons failed the same check (1.6 eV off, no better than no change), and oxynitrides, the interface's own dipole and the other properties are unchecked.", "properties": {"barrier for holes": {"bar": "missed, with an error in a change of 0.63 eV, where 0.5 was allowed and predicting no change gives 1.03", "least_change_taken_as_resolved": "0.65 eV"}}, "failed": {"barrier for electrons": "an error in a change of 1.63 eV, against a bar of 0.50 and 1.60 for predicting no change"}}, "known_limit": "Against 12 measured cases on GaN and SiC, ten of this method's conduction edges were within about 0.8 eV, as often high as low. MgO's was about 3 eV too low, and that of an oxide of Al and Ti 1.5 eV too high. So a change in the barrier for electrons between insulators was no better than predicting none.", "caveats": ["By our own rule, a cell is partly crystallised if its cations' strongest Bragg peak is over half a perfect crystal's. Glassy ones have 0.15 to 0.4 of it, and some lie between.", "The hybrid's gaps of these glasses can miss those of real films by about 2 eV either way. Silica's is 9.9 eV against a measured 8.9 (Afanas'ev and Stesmans, 2000), and MgO's barriers on GaN are 2.3 eV for holes and 0.1 for electrons, against a measured 1.2 and 2.8 (Supardan and colleagues, 2019)."], "quench_ps": 13.8, "partly_crystallised": false, "density_g_cm3": 2.217, "optical_permittivity_zz": 2.744, "gap_ev": {"r2scan": 4.563, "hse06": 5.528, "dielectric_dependent_pbe0": 7.337, "dielectric_dependent_pbe0_with_vibrations": 7.025}, "cations": {"B": {"anions_around": 2.893, "median_bond_angstrom": 1.42}, "Si": {"anions_around": 3.964, "median_bond_angstrom": 1.698}}, "largest_force_left_ev_angstrom": 0.026, "structure_from_learned_potential": {"lattice_angstrom": [[11.978, 0.0, 0.0], [0.0, 11.978, 0.0], [0.0, 0.0, 11.978]], "sites_fractional": [["B", 0.2627, 0.0764, 0.2371], ["O", 0.916, 0.3566, 0.7322], ["O", 0.9847, 0.8904, 0.902], ["Si", 0.8525, 0.8249, 0.226], ["N", 0.7657, 0.3603, 0.0675], ["N", 0.3814, 0.3398, 0.9231], ["N", 0.8163, 0.1977, 0.7954], ["O", 0.6367, 0.5776, 0.1894], ["B", 0.6014, 0.4985, 0.5426], ["B", 0.7319, 0.1793, 0.4594], ["N", 0.6049, 0.6597, 0.8538], ["O", 0.6975, 0.2589, 0.3845], ["O", 0.0397, 0.0884, 0.4692], ["N", 0.073, 0.7289, 0.7709], ["B", 0.7697, 0.2624, 0.111], ["N", 0.2131, 0.4613, 0.0213], ["O", 0.9908, 0.2486, 0.1938], ["B", 0.9136, 0.1495, 0.827], ["Si", 0.8482, 0.0552, 0.1912], ["O", 0.1914, 0.8685, 0.6577], ["N", 0.1833, 0.8132, 0.965], ["O", 0.3875, 0.2221, 0.5192], ["B", 0.1334, 0.4989, 0.5692], ["B", 0.9533, 0.4321, 0.6518], ["Si", 0.5404, 0.487, 0.2195], ["B", 0.2728, 0.3767, 0.9548], ["B", 0.717, 0.4199, 0.9799], ["B", 0.2433, 0.5459, 0.1062], ["N", 0.5635, 0.0129, 0.1795], ["O", 0.1901, 0.3532, 0.8744], ["B", 0.6434, 0.3553, 0.4084], ["O", 0.7936, 0.7059, 0.256], ["B", 0.1891, 0.927, 0.9552], ["O", 0.0035, 0.7883, 0.5534], ["Si", 0.9331, 0.1649, 0.4254], ["N", 0.6067, 0.7166, 0.3929], ["Si", 0.4733, 0.0803, 0.0894], ["O", 0.5091, 0.2048, 0.051], ["N", 0.4771, 0.4904, 0.5334], ["B", 0.7384, 0.1261, 0.7474], ["Si", 0.5084, 0.7646, 0.8306], ["O", 0.8887, 0.5181, 0.6139], ["Si", 0.5553, 0.9673, 0.6905], ["B", 0.895, 0.7269, 0.0267], ["Si", 0.4443, 0.4617, 0.3959], ["Si", 0.3231, 0.903, 0.3699], ["O", 0.7666, 0.5099, 0.9265], ["N", 0.5319, 0.491, 0.7326], ["O", 0.4926, 0.418, 0.1133], ["N", 0.2286, 0.5502, 0.2285], ["O", 0.4535, 0.0505, 0.6565], ["Si", 0.0537, 0.1445, 0.1295], ["B", 0.1488, 0.4535, 0.9165], ["N", 0.3604, 0.7736, 0.3016], ["N", 0.7963, 0.7144, 0.5181], ["N", 0.9674, 0.0378, 0.1259], ["N", 0.8316, 0.9482, 0.5092], ["Si", 0.7011, 0.9823, 0.5536], ["N", 0.0613, 0.4062, 0.6091], ["N", 0.5922, 0.8098, 0.2083], ["O", 0.9243, 0.7856, 0.1184], ["B", 0.5377, 0.6042, 0.7668], ["Si", 0.1759, 0.0983, 0.4566], ["O", 0.7179, 0.3658, 0.7327], ["O", 0.9852, 0.6809, 0.9708], ["N", 0.4149, 0.8024, 0.9349], ["N", 0.5289, 0.9056, 0.8157], ["Si", 0.8873, 0.816, 0.4857], ["N", 0.8633, 0.0772, 0.3359], ["Si", 0.3369, 0.6493, 0.2325], ["B", 0.035, 0.3056, 0.2804], ["Si", 0.5958, 0.3792, 0.7915], ["O", 0.9932, 0.9357, 0.7105], ["Si", 0.3799, 0.3048, 0.7792], ["Si", 0.0899, 0.3439, 0.4813], ["N", 0.4377, 0.5613, 0.2879], ["O", 0.6638, 0.0913, 0.4789], ["B", 0.4693, 0.0105, 0.2562], ["O", 0.3134, 0.1983, 0.7311], ["N", 0.2463, 0.0459, 0.5706], ["N", 0.6771, 0.056, 0.6969], ["O", 0.6617, 0.4044, 0.5117], ["O", 0.1804, 0.1321, 0.182], ["N", 0.6078, 0.8872, 0.5894], ["N", 0.9879, 0.2938, 0.392], ["N", 0.5645, 0.4067, 0.335], ["Si", 0.6612, 0.6936, 0.2581], ["N", 0.6112, 0.3796, 0.9311], ["B", 0.0955, 0.1076, 0.9324], ["B", 0.6762, 0.6891, 0.4916], ["B", 0.3091, 0.282, 0.4571], ["Si", 0.5065, 0.8073, 0.3272], ["O", 0.2875, 0.8594, 0.4933], ["B", 0.8151, 0.3169, 0.7521], ["N", 0.184, 0.0321, 0.935], ["O", 0.4603, 0.6828, 0.7305], ["O", 0.514, 0.2757, 0.7593], ["B", 0.2454, 0.9246, 0.5755], ["Si", 0.7428, 0.6354, 0.8797], ["N", 0.3125, 0.6455, 0.0833], ["B", 0.9908, 0.9649, 0.818], ["O", 0.1767, 0.5783, 0.641], ["N", 0.237, 0.0202, 0.3448], ["N", 0.4616, 0.9434, 0.3559], ["B", 0.4448, 0.4647, 0.6459], ["O", 0.8339, 0.1908, 0.5178], ["N", 0.9115, 0.8646, 0.3503], ["O", 0.7909, 0.7181, 0.9786], ["B", 0.4563, 0.9165, 0.9148], ["Si", 0.1593, 0.615, 0.7717], ["O", 0.7684, 0.1619, 0.1479], ["N", 0.1941, 0.2425, 0.466], ["B", 0.644, 0.9202, 0.1871], ["O", 0.2677, 0.6436, 0.8522], ["O", 0.1305, 0.3636, 0.2622], ["Si", 0.5002, 0.333, 0.0081], ["N", 0.3303, 0.3773, 0.3839], ["O", 0.0922, 0.5233, 0.848], ["O", 0.3544, 0.406, 0.686], ["Si", 0.7935, 0.6155, 0.6246], ["O", 0.8022, 0.6517, 0.7564], ["Si", 0.0645, 0.8253, 0.6671], ["Si", 0.0555, 0.7732, 0.9049], ["N", 0.6591, 0.5974, 0.5726], ["Si", 0.352, 0.1297, 0.6185], ["O", 0.4442, 0.0101, 0.9764], ["B", 0.8678, 0.9712, 0.3937], ["N", 0.1476, 0.4768, 0.4515], ["N", 0.9983, 0.0856, 0.8509], ["N", 0.7641, 0.9338, 0.1868], ["O", 0.0783, 0.1941, 0.0015], ["Si", 0.213, 0.4491, 0.3275], ["N", 0.3772, 0.0701, 0.1986], ["Si", 0.3006, 0.7227, 0.963]]}, "structure_after_r2scan": {"lattice_angstrom": [[12.101, 0.192, -0.651], [0.192, 11.964, 0.119], [-0.651, 0.119, 11.717]], "sites_fractional": [["B", 0.258, 0.0766, 0.2246], ["O", 0.9192, 0.3367, 0.7347], ["O", 0.9784, 0.9018, 0.8697], ["Si", 0.8418, 0.818, 0.2102], ["N", 0.7474, 0.3759, 0.1167], ["N", 0.3764, 0.3525, 0.908], ["N", 0.8365, 0.2186, 0.8682], ["O", 0.6218, 0.5735, 0.1884], ["B", 0.5989, 0.493, 0.5472], ["B", 0.7606, 0.1908, 0.4839], ["N", 0.609, 0.658, 0.8586], ["O", 0.7159, 0.2651, 0.4007], ["O", 0.0552, 0.0749, 0.4492], ["N", 0.0686, 0.7348, 0.7585], ["B", 0.7505, 0.2683, 0.1299], ["N", 0.2119, 0.4565, 0.0168], ["O", 0.9806, 0.2528, 0.1658], ["B", 0.9463, 0.168, 0.8847], ["Si", 0.8325, 0.0508, 0.1719], ["O", 0.2038, 0.857, 0.6435], ["N", 0.1877, 0.8218, 0.9514], ["O", 0.3946, 0.2162, 0.5153], ["B", 0.1164, 0.4873, 0.5635], ["B", 0.9525, 0.4098, 0.6532], ["Si", 0.5328, 0.4832, 0.2206], ["B", 0.2697, 0.3796, 0.9423], ["B", 0.7098, 0.4235, 0.0079], ["B", 0.2366, 0.545, 0.1003], ["N", 0.5569, 0.017, 0.1819], ["O", 0.1772, 0.3507, 0.8664], ["B", 0.6432, 0.3496, 0.4212], ["O", 0.7852, 0.6987, 0.2297], ["B", 0.1976, 0.9348, 0.9476], ["O", 0.0087, 0.7839, 0.5363], ["Si", 0.9435, 0.1532, 0.4074], ["N", 0.614, 0.7158, 0.3816], ["Si", 0.4602, 0.0842, 0.0844], ["O", 0.4959, 0.2062, 0.0452], ["N", 0.4761, 0.4923, 0.5274], ["B", 0.7448, 0.1488, 0.8584], ["Si", 0.5087, 0.7637, 0.8361], ["O", 0.8917, 0.5062, 0.6212], ["Si", 0.5884, 0.9983, 0.7523], ["B", 0.9094, 0.7335, 0.0249], ["Si", 0.4383, 0.4535, 0.3902], ["Si", 0.3328, 0.9007, 0.3661], ["O", 0.7662, 0.5039, 0.952], ["N", 0.5357, 0.4947, 0.7305], ["O", 0.4802, 0.4182, 0.1097], ["N", 0.2181, 0.5555, 0.2237], ["O", 0.481, 0.0596, 0.6728], ["Si", 0.0343, 0.1417, 0.1132], ["B", 0.1372, 0.4497, 0.911], ["N", 0.3621, 0.7752, 0.2919], ["N", 0.7981, 0.7074, 0.5259], ["N", 0.9442, 0.0427, 0.1027], ["N", 0.8272, 0.9418, 0.4998], ["Si", 0.7283, 0.9929, 0.5742], ["N", 0.0529, 0.3895, 0.5991], ["N", 0.5831, 0.8119, 0.1934], ["O", 0.9336, 0.7869, 0.1245], ["B", 0.5382, 0.6066, 0.7661], ["Si", 0.1884, 0.0922, 0.4487], ["O", 0.7251, 0.3641, 0.7551], ["O", 0.9983, 0.7005, 0.9684], ["N", 0.4126, 0.7934, 0.9326], ["N", 0.5307, 0.9025, 0.8379], ["Si", 0.8805, 0.8064, 0.4816], ["N", 0.8592, 0.069, 0.3215], ["Si", 0.3292, 0.6487, 0.2289], ["B", 0.0265, 0.3063, 0.2596], ["Si", 0.6025, 0.3797, 0.7987], ["O", 0.0137, 0.9471, 0.6799], ["Si", 0.383, 0.3132, 0.7665], ["Si", 0.0872, 0.3324, 0.4722], ["N", 0.4324, 0.5562, 0.2838], ["O", 0.6922, 0.1204, 0.5344], ["B", 0.4678, 0.0125, 0.255], ["O", 0.321, 0.203, 0.7205], ["N", 0.2682, 0.0368, 0.5689], ["N", 0.6597, 0.0908, 0.8381], ["O", 0.6551, 0.3925, 0.5298], ["O", 0.1656, 0.1285, 0.1635], ["N", 0.671, 0.9276, 0.67], ["N", 0.9877, 0.2827, 0.3695], ["N", 0.558, 0.3963, 0.3389], ["Si", 0.6565, 0.6917, 0.2448], ["N", 0.6097, 0.3803, 0.9434], ["B", 0.0961, 0.1052, 0.9044], ["B", 0.6816, 0.6778, 0.4865], ["B", 0.3091, 0.2787, 0.4533], ["Si", 0.5079, 0.8065, 0.3133], ["O", 0.3086, 0.8531, 0.4913], ["B", 0.8257, 0.3129, 0.7836], ["N", 0.1898, 0.0426, 0.9382], ["O", 0.4577, 0.6888, 0.726], ["O", 0.5154, 0.284, 0.7594], ["B", 0.264, 0.9151, 0.572], ["Si", 0.7466, 0.6264, 0.8892], ["N", 0.3031, 0.6429, 0.0789], ["B", 0.9919, 0.9792, 0.7843], ["O", 0.1535, 0.5703, 0.6363], ["N", 0.2441, 0.0189, 0.335], ["N", 0.4689, 0.9397, 0.3547], ["B", 0.4449, 0.4699, 0.6383], ["O", 0.8729, 0.1796, 0.516], ["N", 0.8897, 0.8552, 0.3441], ["O", 0.8036, 0.716, 0.9782], ["B", 0.4525, 0.9095, 0.9226], ["Si", 0.1442, 0.6125, 0.7659], ["O", 0.7472, 0.1608, 0.1339], ["N", 0.1979, 0.2367, 0.459], ["B", 0.6337, 0.9207, 0.175], ["O", 0.2601, 0.6374, 0.8467], ["O", 0.1136, 0.3718, 0.2457], ["Si", 0.4952, 0.3368, 0.0043], ["N", 0.3215, 0.3765, 0.3798], ["O", 0.0769, 0.5264, 0.8416], ["O", 0.3537, 0.4155, 0.6692], ["Si", 0.7979, 0.6028, 0.6329], ["O", 0.8034, 0.6296, 0.7685], ["Si", 0.0756, 0.8295, 0.6504], ["Si", 0.0542, 0.7875, 0.8896], ["N", 0.664, 0.5888, 0.5671], ["Si", 0.3699, 0.1263, 0.621], ["O", 0.425, 0.0033, 0.9776], ["B", 0.8562, 0.9645, 0.3833], ["N", 0.1347, 0.4673, 0.4454], ["N", 0.0017, 0.0935, 0.8187], ["N", 0.7515, 0.9297, 0.1612], ["O", 0.0422, 0.1923, 0.9714], ["Si", 0.1985, 0.451, 0.3222], ["N", 0.3702, 0.0751, 0.1917], ["Si", 0.2985, 0.7206, 0.9546]]}, "run_times": ["r²SCAN and HSE06 on the channel's crystal in our DFT code (4 atoms): 11 s on 16 vCPUs (Intel Xeon).", "melt, quench and vibrations of the glass with PET-MAD, 6 runs (134 atoms): 2,692 to 3,942 s each on 4 vCPUs (AMD EPYC).", "r²SCAN relaxation of the glass in our DFT code, 6 runs (134 atoms): 124 to 502 s each on 16 vCPUs (AMD EPYC, Intel Xeon).", "levels of the glass in our DFT code, once with HSE06 and twice with dielectric-dependent PBE0, 6 runs (134 atoms): 276 to 557 s each on 16 vCPUs (AMD EPYC, Intel Xeon).", "melt and quench of the insulator on the channel with PET-MAD, 10 runs (319 atoms): 770 to 2,719 s each on 16 vCPUs (AMD EPYC, Intel Xeon).", "r²SCAN relaxation of the stack in our DFT code, 10 runs (409 atoms): 427 to 879 s each on 16 vCPUs (Intel Xeon)."]}